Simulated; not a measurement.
{"formula": "Na3Fe2O6", "space_group": "C2", "property": "relaxed structure and formation energy", "method": {"name": "r²SCAN+U (U = 2.5 eV on Fe)", "program": "dft", "known_error": "On oxides and halides with a U in our tests, it missed measured formation enthalpies by 0.03 eV per atom and volumes by 1% on average. Its competing phases and elements may have used any of our builds. Put on one zero, their energies agreed within 0.13 meV per atom in nine of ten, but about one magnetic run in fifty ended in another state."}, "notes": ["A learned potential took the relaxation's first steps, and DFT finished it. No distortion of lower symmetry was looked for, except any that an order of spins or orbitals brings, so the crystal may be unstable against one.", "The hull is built from a list of measured and predicted phases of these elements, in the same method. Most of those were relaxed by a learned potential and then loosely by DFT, which in a few left the potential's cell as it was.", "The energies of the metals with a U, and of O₂, F₂ and Cl₂, each have a shift that is fitted to measured formation enthalpies.", "A label such as Na1 counts that element's sites, in the structure's order.", "The formation energy is relative to bcc Na, Fe's fitted energy and O₂'s fitted energy.", "Our list of phases has no other structure of this formula, so none was compared.", "Its gap is called direct or indirect in the zone of the magnetic cell, which is twice as large as the crystal's primitive cell and folds its bands.", "In our tests on oxides, the gap in r²SCAN with a U missed measured ones by 0.5 eV on average, and was about as often too wide as too narrow.", "r²SCAN+U can choose the wrong magnetic order, or give one to a crystal that really has none."], "caution": "Some of these results are doubtful; see the notes after them.", "values": {"formation_energy_eV_per_atom": -1.489, "energy_above_hull_meV_per_atom": 78, "band_gap_eV": 0.82, "gap_is_direct": true, "least_direct_gap_eV": 0.82, "density_g_per_cm3": 3.66, "volume_Å3_per_atom": 11.41, "magnetic_order": "antiferromagnetic", "kind_of_order_is_decided_in_this_method": true, "net_moment_μB_per_formula_unit": 0.0, "dimensions_of_bonding": 3, "is_polar": true, "nearest_neighbours_Å": {"Fe–O": 1.84, "Na–O": 2.22}, "neighbours": {"Na1 and Na2": "6 O at 2.26 to 2.58 Å", "Na3": "6 O (2 at 2.22, 2 at 2.23 and 2 at 2.28 Å) [NaO₆ octahedron, angles 77 to 104°]", "Fe1": "6 O (2 at 1.85, 2 at 1.96 and 2 at 2.06 Å) [FeO₆ octahedron, uneven bonds, angles 73 to 100°]", "Fe2": "6 O (2 at 1.84, 2 at 1.87 and 2 at 1.95 Å) [FeO₆ octahedron, angles 78 to 98°]", "O1": "2 Fe at 1.84 and 2.06 Å and 3 Na (1 at 2.22, 1 at 2.26 and 1 at 2.34 Å)", "O2 and O3": "2 Fe at 1.85 to 1.96 Å (101 to 102° apart) and 3 Na at 2.23 to 2.58 Å"}, "shortest_distances_of_other_pairs_Å": {"Na–Na": 2.93, "Fe–Fe": 2.95, "Na–Fe": 2.97}, "lowest_mixture_of_other_formulas": [{"formula": "NaFeO2", "space_group": "R-3m", "share_of_atoms": 0.727, "formation_energy_eV_per_atom": -1.797, "structure_is_from": "the Materials Project"}, {"formula": "NaO2", "space_group": "Pnnm", "share_of_atoms": 0.273, "formation_energy_eV_per_atom": -0.954, "structure_is_from": "the Materials Project"}], "energy_above_that_mixture_meV_per_atom": 78}, "structure": {"cell": {"a": 5.138, "b": 8.982, "c": 5.736, "beta": 108.46}, "sites": [["Na", "2a", 0, 0, 0], ["Na", "2a", 0, 0.3423, 0], ["Na", "2b", 0, 0.8427, 0.5], ["Fe", "2b", 0, 0.1734, 0.5], ["Fe", "2b", 0, 0.5111, 0.5], ["O", "4c", 0.1885, 0.3585, 0.694], ["O", "4c", 0.2252, 0.5334, 0.3029], ["O", "4c", 0.2312, 0.1556, 0.3113]], "relaxed_in": "r²SCAN+U (U = 2.5 eV on Fe)", "before_relaxation": {"source": "a calculated one from the Open Quantum Materials Database", "space_group": "C2", "cell": {"a": 5.154, "b": 8.974, "c": 5.697, "beta": 108.66}, "sites": [["Na", "2a", 0, 0, 0], ["Na", "2a", 0, 0.3439, 0], ["Na", "2b", 0, 0.8435, 0.5], ["Fe", "2b", 0, 0.1751, 0.5], ["Fe", "2b", 0, 0.5114, 0.5], ["O", "4c", 0.1903, 0.3587, 0.6972], ["O", "4c", 0.2258, 0.5347, 0.2982], ["O", "4c", 0.2306, 0.1574, 0.3076]]}}, "notes_on_the_results": {"notes": ["Through their 6 O, Na1 and Na2 each share edges with 5 Na and 4 Fe, and corners with 2 Na (Na–O–Na 159 to 160°) and 4 Fe. Through its 6 O, Na3 shares edges with 4 Na and 6 Fe, and corners with 4 Na (Na–O–Na 159 to 160°). Through its 6 O, each Fe shares edges with 7 Na and 3 Fe, and corners with 4 Na.", "Occupations of the d shells' natural orbitals, out of 1 for each spin, with U = 2.5 eV on Fe: Fe1, majority 1.00 × 2, 0.99, 0.98, 0.73 and minority 0.38, 0.31, 0.16, 0.15, 0.12; Fe2, majority 0.99 × 3, 0.72, 0.70 and minority 0.43, 0.42, 0.23 × 2, 0.16.", "The electrons with a U may settle in several states, and this is the lowest that a search found in this cell."]}, "run_times": {"relaxation_and_ground_state": ["The learned potential PET-OMat, first guess at the structure, which DFT may not use (11 atoms): 11 s on 4 vCPUs (AMD EPYC).", "r²SCAN+U single point, 18 runs: from 10 s (11 atoms, 100 k-points, light settings) to 46 s (11 atoms, 84 k-points, spin-polarised) on 4 vCPUs (Intel Xeon), summing to 7.7 min.", "r²SCAN+U single point, 16 runs (spin-polarised): from 8 s (22 atoms, 48 k-points, light settings) to 45 s (22 atoms, 50 k-points, light settings) on 16 vCPUs (Intel Xeon), summing to 5.5 min.", "r²SCAN+U search for the lowest filling of the orbitals, 2 runs (spin-polarised, light settings): 13 s (22 atoms, 12 k-points) and 24 s (11 atoms, 3×3×3 k-mesh) on 4 vCPUs (Intel Xeon).", "r²SCAN+U relaxation, 3 runs (spin-polarised): from 18 s (11 atoms, 180 k-points, 7 steps) to 50 s (11 atoms, 294 k-points, 10 steps) on 16 vCPUs (Intel Xeon), summing to 92 s.", "r²SCAN+U single point with band energies, 3 runs (22 atoms, 180 k-points, spin-polarised): from 19 s (bands at 56 k-points) to 1.9 min (bands at 158 k-points) on 16 vCPUs, summing to 2.6 min.", "Together these used 3.1 vCPU-hours."]}}